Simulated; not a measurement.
{"formula": "TiIr3", "space_group": "Pm-3m", "property": "surface energy and work function", "of": {"face": "(1 1 0)", "termination": "half a plane of Ir, with TiIr at 1.36 Å beneath it as cut"}, "method": {"name": "r²SCAN on a slab", "program": "dft", "known_error": "In our r²SCAN tests, work functions were 0.2 eV too low on average and up to 0.7 (37 faces of 16 crystals), and five elements' mean surface energies within 21% of measurement; compounds' are untested."}, "notes": ["The surface stress is rough: in our test on one face of a metal, it went from 0.8 to 1.9 N/m with the mesh and the thickness.", "The cut leaves half of one plane on each side, and a face that ends in a whole plane can have very different values.", "The cut breaks 28.6 Ir–Ir (2.72 Å) and 28.6 Ti–Ir (2.72 Å) bonds per nm², for the two new faces together.", "The slab is bare and stoichiometric. A learned potential (PET-OMat) chose its cut and starting positions, from which r²SCAN relaxed it. A reconstruction may have been missed, and no other thickness was tried.", "The values leave out spin–orbit coupling."], "caution": "The crystal's structure or ground state is in some doubt; see the notes after the results.", "structure": {"cell": {"a": 3.851}, "sites": [["Ti", "1a", 0, 0, 0], ["Ir", "3c", 0, 0.5, 0.5]], "relaxed_in": "r²SCAN", "starting_structure": "a measured one from the Crystallography Open Database", "slab": {"atoms": 48, "thickness_A": 16.3, "surface_cell": {"a": 5.45, "b": 7.7, "gamma": 90.0}}}, "values": {"surface_energy_J_per_m2": 3.01, "work_function_eV": 4.56, "tensile_surface_stress_averaged_over_directions_N_per_m": 1.9, "outer_atoms_move_out_from_slab_middle_A": {"Ir": -0.16}}, "ground_state": {"method": "r²SCAN", "program": "dft", "energy_above_hull_meV_per_atom": 0, "magnetic_order": "none"}, "notes_on_the_results": {"notes": ["Another cut of this face gives 3.02 J/m², as the mean of its two sides.", "The remaining notes are on the crystal's structure and ground state.", "Learned potentials relaxed some other structures of this formula and put them higher, and DFT didn't calculate them, so one may still be lower."]}, "run_times": {"this_property": ["The learned potential PET-OMat, screening and relaxations of candidate slabs, 3 runs (at most 112 atoms): from 19 s (1 face) to 55 s (8 faces) on 16 vCPUs, summing to 98 s.", "r²SCAN relaxation in a fixed cell, 4 runs (cell with vacuum): from 33 s (16 atoms, 100 k-points, 4 steps) to 6.3 min (48 atoms, 35 k-points, 5 steps) on 16 vCPUs (AMD EPYC), summing to 9.2 min.", "r²SCAN single point, 3 runs (cell with vacuum): from 18 s (28 atoms, 100 k-points) to 5.9 min (48 atoms, 80 k-points) on 16 vCPUs, summing to 7.5 min.", "r²SCAN single point, 5 runs: from 24 s (4 atoms, 3,000 k-points) to 2.0 min (16 atoms, 225 k-points, cell with vacuum) on 4 vCPUs (AMD EPYC), summing to 5.6 min.", "Together these used 5.3 vCPU-hours.", "These runs were for 4 cuts of its faces together."]}}